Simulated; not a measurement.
{"formula": "MgCoCr4O8", "space_group": "F-43m", "property": "effective masses", "method": {"name": "r²SCAN+U without spin–orbit coupling or phonons, as the bare bands' conductivity masses, averaged over each edge's carriers at 300 K", "program": "The DFT code and BoltzTraP2 26.3.1"}, "notes": ["The distance to the next band is the least at one k-point, among the states within 0.1 eV of the edge.", "The masses are averaged over magnetic domains.", "The moments are held in their order, which a real crystal may have lost at 300 K. Another order, even of nearly the same energy, can halve or double a heavy mass.", "These masses can depend strongly on the U, and with the same U two codes differed by a quarter in one of our tests. Real carriers in such a crystal may hop as small polarons, which are left out.", "The remaining notes are on the crystal's structure and ground state.", "In our tests on oxides, the gap in r²SCAN with a U missed measured ones by 0.5 eV on average, and was about as often too wide as too narrow.", "r²SCAN+U can choose the wrong magnetic order, or give one to a crystal that really has none."], "caution": "Some of these results are doubtful; see the notes after them.", "structure": {"cell": {"a": 8.347}, "sites": [["Mg", "4a", 0, 0, 0], ["Co", "4c", 0.25, 0.25, 0.25], ["Cr", "16e", 0.6254, 0.6254, 0.6254], ["O", "16e", 0.3866, 0.3866, 0.3866], ["O", "16e", 0.864, 0.864, 0.864]], "relaxed_in": "r²SCAN+U (U = 2.3 eV on Co and 1 eV on Cr)", "starting_structure": "a calculated one, made by putting other elements into a structure from the Materials Project or the Crystallography Open Database and relaxing it with the learned potential PET-OMat"}, "values": {"electron_mass_mₑ": 2.7, "electron_density_of_states_mass_mₑ": 2.5, "effective_density_of_conduction_states_at_300_K_per_cm3": 1e+20, "distance_to_the_next_conduction_band_of_its_spin_eV": 0.12, "hole_mass_mₑ": 8.4, "hole_density_of_states_mass_mₑ": 6.5, "effective_density_of_valence_states_at_300_K_per_cm3": 4.2e+20, "distance_to_the_next_valence_band_of_its_spin_eV": 0.06}, "ground_state": {"method": "r²SCAN+U", "program": "dft", "energy_above_hull_meV_per_atom": 1, "magnetic_order": "antiferromagnetic"}, "notes_on_the_results": {"notes": ["The magnetic cell is twice as large as the crystal's primitive cell. That folds the bands, so the next band can be the same one, brought from another wavevector.", "The remaining notes are on the crystal's structure and ground state.", "In rougher runs, whose k-points may differ, another magnetic order lies only 0.5 meV per Co or Cr atom above the one that is given, and has a gap in r²SCAN+U that is about 0.3 eV narrower.", "In its magnetic order, a distortion strains the crystal by up to 0.5% and shifts atoms by up to 0.02 Å, which is averaged out in the structure that is given."], "on_the_method": {"known_error": "We have no test on magnets or on bands as narrow as its holes', whose masses depend strongly on the functional and the U, and whose real carriers often hop as small polarons."}}, "run_times": {"this_property": ["r²SCAN+U single point with band energies, 5 runs (28 atoms, 256 k-points, spin-polarised): from 71 s (bands at 14 k-points) to 3.7 min (bands at 320 k-points) on 16 vCPUs (AMD EPYC), summing to 13 min.", "BoltzTraP2, band interpolation and Boltzmann transport (28 atoms, 22 bands, 283 irreducible k-points): 12 s on 4 vCPUs (AMD EPYC).", "Together these used 3.5 vCPU-hours."]}}